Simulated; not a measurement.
{"series": "Wet etching by HF, with 3 further water molecules: A bond on an edge of a ten-atom cage cut from silicon and capped with H, as on a (100) face", "what_changes": "the centre's groups", "about": "These values are gathered from the members' own records, and the series may have further members that aren't given here. A pair of members is compared in the methods that have both. The methods disagree on it if two put it in opposite orders, each by more than any stated margin, and it's otherwise too close to tell if one is within that margin. Signs are counted likewise. A percentage is null where the mean size is within the margin. Agreement between methods doesn't show that they're right.", "quantities": [{"quantity": "the free-energy barrier at 25 °C, in kJ/mol, as the largest rise from the separate reactants, their complex or an intermediate", "methods_and_checks": ["Each cluster is a free molecule, whose name gives the bond that breaks after a dash, or as atoms 1 and 2 of its SMILES, and one step's rate isn't a film's etch rate. The functionals' values are def2-TZVPD single points by PySCF 2.15.1, in SMD water unless another continuum is named, on B3LYP-D4's structures, which a learned potential proposed, and with B3LYP-D4's vibrations. Any CCSD(T) is Psi4 1.11's DLPNO, with MP2's correction to the basis limit and ωB97M-V's solvation. The separate reactants are the cluster alone, and the etchant with its waters, each at 1 mol/L but for water, which is pure. Every method's barrier is along the path whose top is the lowest found by ωB97M-V, though it may start from a minimum beside that path, and every method's highest free energy is on that same path, which needn't be the lowest by the other methods. These calculations missed their check against measurements. ωB97M-V's barriers are 13 kJ/mol (17%) off on average for molecules in water, and order 49 of 53 clearly different pairs rightly, but its differences are about as far off as the measured ones are large. Against films' etch rates it's 27 kJ/mol (30%) off for Si, Ge and their compounds, and 44 (54%) too low for metals' oxides. It orders only 24 of 35 clear pairs of films rightly, and wrongly makes nitride faster than silica in dilute HF, and Ge slower than Si in H₂O₂."], "members": [{"member": "SiH₂–Si on an edge of a ten-atom cage cut from silicon and capped with H, as on a (100) face", "note": "Associative. Its record lists a doubt.", "ωB97M-V": 94.0, "PBE0-D3(BJ)": 97.1, "r²SCAN-D4": 97.6, "LC-ωPBE-D3(BJ)": 108.0, "ωB97M-V in C-PCM": 116.4}, {"member": "SiH(OH)–Si on an edge of a ten-atom cage cut from silicon and capped with H, as on a (100) face", "note": "Associative.", "ωB97M-V": 66.6, "PBE0-D3(BJ)": 72.2, "r²SCAN-D4": 69.0, "LC-ωPBE-D3(BJ)": 89.8, "ωB97M-V in C-PCM": 80.0}, {"member": "SiHF–Si on an edge of a ten-atom cage cut from silicon and capped with H, as on a (100) face", "note": "Associative. Its record lists a doubt.", "ωB97M-V": 71.7, "PBE0-D3(BJ)": 76.7, "r²SCAN-D4": 72.7, "LC-ωPBE-D3(BJ)": 87.0, "ωB97M-V in C-PCM": 95.6}, {"member": "Si(OH)₂–Si on an edge of a ten-atom cage cut from silicon and capped with H, as on a (100) face", "note": "Associative. Its record lists a doubt.", "ωB97M-V": 57.5, "PBE0-D3(BJ)": 61.3, "r²SCAN-D4": 54.6, "LC-ωPBE-D3(BJ)": 78.9, "ωB97M-V in C-PCM": 71.0}, {"member": "Si(OH)F–Si on an edge of a ten-atom cage cut from silicon and capped with H, as on a (100) face", "note": "Associative.", "ωB97M-V": 50.4, "PBE0-D3(BJ)": 57.2, "r²SCAN-D4": 53.0, "LC-ωPBE-D3(BJ)": 72.6, "ωB97M-V in C-PCM": 66.1}, {"member": "SiF₂–Si on an edge of a ten-atom cage cut from silicon and capped with H, as on a (100) face", "note": "Associative. Its record lists a doubt.", "ωB97M-V": 58.2, "PBE0-D3(BJ)": 66.5, "r²SCAN-D4": 53.6, "LC-ωPBE-D3(BJ)": 85.6, "ωB97M-V in C-PCM": 73.7}], "agreement": {"margin": 4.0, "all methods": {"on_each_member's_sign": {"agree": 6, "disagree": 0}, "on_each_pair's_order": {"agree": 10, "disagree": 0, "too_close_to_tell": 5}}, "PBE0-D3(BJ) against ωB97M-V": {"on_each_member's_sign": {"agree": 6, "disagree": 0}, "on_each_pair's_order": {"agree": 14, "disagree": 0, "too_close_to_tell": 1}, "mean_difference": 5.43, "mean_absolute_difference_as_percent_of_the_mean_size": 8.2, "mean_absolute_difference_in_changes_between_members_as_percent_of_their_mean_size": 13.2}, "r²SCAN-D4 against ωB97M-V": {"on_each_member's_sign": {"agree": 6, "disagree": 0}, "on_each_pair's_order": {"agree": 11, "disagree": 0, "too_close_to_tell": 4}, "mean_difference": 0.35, "mean_absolute_difference_as_percent_of_the_mean_size": 4.3, "mean_absolute_difference_in_changes_between_members_as_percent_of_their_mean_size": 21.9}, "LC-ωPBE-D3(BJ) against ωB97M-V": {"on_each_member's_sign": {"agree": 6, "disagree": 0}, "on_each_pair's_order": {"agree": 12, "disagree": 0, "too_close_to_tell": 3}, "mean_difference": 20.6, "mean_absolute_difference_as_percent_of_the_mean_size": 31.0, "mean_absolute_difference_in_changes_between_members_as_percent_of_their_mean_size": 34.0}, "ωB97M-V in C-PCM against ωB97M-V": {"on_each_member's_sign": {"agree": 6, "disagree": 0}, "on_each_pair's_order": {"agree": 14, "disagree": 0, "too_close_to_tell": 1}, "mean_difference": 17.4, "mean_absolute_difference_as_percent_of_the_mean_size": 26.2, "mean_absolute_difference_in_changes_between_members_as_percent_of_their_mean_size": 29.5}}}, {"quantity": "the path's highest free energy above the separate reactants at 25 °C, in kJ/mol", "methods_and_checks": ["Each cluster is a free molecule, whose name gives the bond that breaks after a dash, or as atoms 1 and 2 of its SMILES, and one step's rate isn't a film's etch rate. The functionals' values are def2-TZVPD single points by PySCF 2.15.1, in SMD water unless another continuum is named, on B3LYP-D4's structures, which a learned potential proposed, and with B3LYP-D4's vibrations. Any CCSD(T) is Psi4 1.11's DLPNO, with MP2's correction to the basis limit and ωB97M-V's solvation. The separate reactants are the cluster alone, and the etchant with its waters, each at 1 mol/L but for water, which is pure. Every method's barrier is along the path whose top is the lowest found by ωB97M-V, though it may start from a minimum beside that path, and every method's highest free energy is on that same path, which needn't be the lowest by the other methods. These calculations missed their check against measurements. ωB97M-V's barriers are 13 kJ/mol (17%) off on average for molecules in water, and order 49 of 53 clearly different pairs rightly, but its differences are about as far off as the measured ones are large. Against films' etch rates it's 27 kJ/mol (30%) off for Si, Ge and their compounds, and 44 (54%) too low for metals' oxides. It orders only 24 of 35 clear pairs of films rightly, and wrongly makes nitride faster than silica in dilute HF, and Ge slower than Si in H₂O₂."], "members": [{"member": "SiH₂–Si on an edge of a ten-atom cage cut from silicon and capped with H, as on a (100) face", "ωB97M-V": 94.0, "PBE0-D3(BJ)": 97.1, "r²SCAN-D4": 97.6, "LC-ωPBE-D3(BJ)": 108.0, "ωB97M-V in C-PCM": 116.4}, {"member": "SiH(OH)–Si on an edge of a ten-atom cage cut from silicon and capped with H, as on a (100) face", "ωB97M-V": 66.6, "PBE0-D3(BJ)": 72.2, "r²SCAN-D4": 69.0, "LC-ωPBE-D3(BJ)": 89.8, "ωB97M-V in C-PCM": 80.0}, {"member": "SiHF–Si on an edge of a ten-atom cage cut from silicon and capped with H, as on a (100) face", "ωB97M-V": 71.7, "PBE0-D3(BJ)": 76.7, "r²SCAN-D4": 72.7, "LC-ωPBE-D3(BJ)": 87.0, "ωB97M-V in C-PCM": 95.6}, {"member": "Si(OH)₂–Si on an edge of a ten-atom cage cut from silicon and capped with H, as on a (100) face", "ωB97M-V": 57.5, "PBE0-D3(BJ)": 61.3, "r²SCAN-D4": 54.6, "LC-ωPBE-D3(BJ)": 78.9, "ωB97M-V in C-PCM": 71.0}, {"member": "Si(OH)F–Si on an edge of a ten-atom cage cut from silicon and capped with H, as on a (100) face", "ωB97M-V": 50.4, "PBE0-D3(BJ)": 57.2, "r²SCAN-D4": 53.0, "LC-ωPBE-D3(BJ)": 72.6, "ωB97M-V in C-PCM": 66.1}, {"member": "SiF₂–Si on an edge of a ten-atom cage cut from silicon and capped with H, as on a (100) face", "ωB97M-V": 58.2, "PBE0-D3(BJ)": 66.5, "r²SCAN-D4": 53.6, "LC-ωPBE-D3(BJ)": 85.6, "ωB97M-V in C-PCM": 73.7}], "agreement": {"margin": 4.0, "all methods": {"on_each_member's_sign": {"agree": 6, "disagree": 0}, "on_each_pair's_order": {"agree": 10, "disagree": 0, "too_close_to_tell": 5}}, "PBE0-D3(BJ) against ωB97M-V": {"on_each_member's_sign": {"agree": 6, "disagree": 0}, "on_each_pair's_order": {"agree": 14, "disagree": 0, "too_close_to_tell": 1}, "mean_difference": 5.43, "mean_absolute_difference_as_percent_of_the_mean_size": 8.2, "mean_absolute_difference_in_changes_between_members_as_percent_of_their_mean_size": 13.2}, "r²SCAN-D4 against ωB97M-V": {"on_each_member's_sign": {"agree": 6, "disagree": 0}, "on_each_pair's_order": {"agree": 11, "disagree": 0, "too_close_to_tell": 4}, "mean_difference": 0.35, "mean_absolute_difference_as_percent_of_the_mean_size": 4.3, "mean_absolute_difference_in_changes_between_members_as_percent_of_their_mean_size": 21.9}, "LC-ωPBE-D3(BJ) against ωB97M-V": {"on_each_member's_sign": {"agree": 6, "disagree": 0}, "on_each_pair's_order": {"agree": 12, "disagree": 0, "too_close_to_tell": 3}, "mean_difference": 20.6, "mean_absolute_difference_as_percent_of_the_mean_size": 31.0, "mean_absolute_difference_in_changes_between_members_as_percent_of_their_mean_size": 34.0}, "ωB97M-V in C-PCM against ωB97M-V": {"on_each_member's_sign": {"agree": 6, "disagree": 0}, "on_each_pair's_order": {"agree": 14, "disagree": 0, "too_close_to_tell": 1}, "mean_difference": 17.4, "mean_absolute_difference_as_percent_of_the_mean_size": 26.2, "mean_absolute_difference_in_changes_between_members_as_percent_of_their_mean_size": 29.5}}}, {"quantity": "the free energy of the whole reaction with the neutral reagent, between separate molecules with no explicit water at 25 °C, in kJ/mol", "methods_and_checks": ["Each cluster is a free molecule, whose name gives the bond that breaks after a dash, or as atoms 1 and 2 of its SMILES, and one step's rate isn't a film's etch rate. The functionals' values are def2-TZVPD single points by PySCF 2.15.1, in SMD water unless another continuum is named, on B3LYP-D4's structures, which a learned potential proposed, and with B3LYP-D4's vibrations. Any CCSD(T) is Psi4 1.11's DLPNO, with MP2's correction to the basis limit and ωB97M-V's solvation. The separate reactants are the cluster alone, and the etchant with its waters, each at 1 mol/L but for water, which is pure.", "Against eight measured equilibria, ωB97M-V's net reactions are 28 kJ/mol (109%) too favourable for the four in which HF replaces a borate's OH, and 6 (47%) off on average for the rest.", "Against the NBS tables (Wagman et al., J. Phys. Chem. Ref. Data 11, Suppl. 2, 1982), ωB97M-V in SMD hydrates a lone HF 14 kJ/mol (43%) too weakly, and a water 4 kJ/mol (16%) too strongly, which by itself makes the side with HF too high."], "members": [{"member": "SiH₂–Si on an edge of a ten-atom cage cut from silicon and capped with H, as on a (100) face", "ωB97M-V": -63.1, "PBE0-D3(BJ)": -41.7, "r²SCAN-D4": -58.3, "LC-ωPBE-D3(BJ)": -45.7, "CCSD(T)": -54.3, "ωB97M-V in C-PCM": -62.8}, {"member": "SiH(OH)–Si on an edge of a ten-atom cage cut from silicon and capped with H, as on a (100) face", "ωB97M-V": -93.8, "PBE0-D3(BJ)": -69.3, "r²SCAN-D4": -87.3, "LC-ωPBE-D3(BJ)": -76.8, "CCSD(T)": -83.5, "ωB97M-V in C-PCM": -92.9}, {"member": "SiHF–Si on an edge of a ten-atom cage cut from silicon and capped with H, as on a (100) face", "ωB97M-V": -91.9, "PBE0-D3(BJ)": -68.1, "r²SCAN-D4": -86.3, "LC-ωPBE-D3(BJ)": -74.9, "CCSD(T)": -82.5, "ωB97M-V in C-PCM": -90.4}, {"member": "Si(OH)₂–Si on an edge of a ten-atom cage cut from silicon and capped with H, as on a (100) face", "ωB97M-V": -111.2, "PBE0-D3(BJ)": -87.9, "r²SCAN-D4": -109.1, "LC-ωPBE-D3(BJ)": -92.9, "CCSD(T)": -101.7, "ωB97M-V in C-PCM": -108.2}, {"member": "Si(OH)F–Si on an edge of a ten-atom cage cut from silicon and capped with H, as on a (100) face", "ωB97M-V": -111.5, "PBE0-D3(BJ)": -87.8, "r²SCAN-D4": -106.1, "LC-ωPBE-D3(BJ)": -94.8, "CCSD(T)": -103.3, "ωB97M-V in C-PCM": -110.9}, {"member": "SiF₂–Si on an edge of a ten-atom cage cut from silicon and capped with H, as on a (100) face", "ωB97M-V": -110.4, "PBE0-D3(BJ)": -89.3, "r²SCAN-D4": -107.3, "LC-ωPBE-D3(BJ)": -92.9, "CCSD(T)": -105.7, "ωB97M-V in C-PCM": -110.5}], "agreement": {"margin": 4.0, "all methods": {"on_each_member's_sign": {"agree": 6, "disagree": 0}, "on_each_pair's_order": {"agree": 11, "disagree": 0, "too_close_to_tell": 4}}, "PBE0-D3(BJ) against ωB97M-V": {"on_each_member's_sign": {"agree": 6, "disagree": 0}, "on_each_pair's_order": {"agree": 11, "disagree": 0, "too_close_to_tell": 4}, "mean_difference": 23.0, "mean_absolute_difference_as_percent_of_the_mean_size": 23.7, "mean_absolute_difference_in_changes_between_members_as_percent_of_their_mean_size": 7.8}, "r²SCAN-D4 against ωB97M-V": {"on_each_member's_sign": {"agree": 6, "disagree": 0}, "on_each_pair's_order": {"agree": 11, "disagree": 0, "too_close_to_tell": 4}, "mean_difference": 4.58, "mean_absolute_difference_as_percent_of_the_mean_size": 4.7, "mean_absolute_difference_in_changes_between_members_as_percent_of_their_mean_size": 9.5}, "LC-ωPBE-D3(BJ) against ωB97M-V": {"on_each_member's_sign": {"agree": 6, "disagree": 0}, "on_each_pair's_order": {"agree": 11, "disagree": 0, "too_close_to_tell": 4}, "mean_difference": 17.3, "mean_absolute_difference_as_percent_of_the_mean_size": 17.9, "mean_absolute_difference_in_changes_between_members_as_percent_of_their_mean_size": 3.1}, "CCSD(T) against ωB97M-V": {"on_each_member's_sign": {"agree": 6, "disagree": 0}, "on_each_pair's_order": {"agree": 11, "disagree": 0, "too_close_to_tell": 4}, "mean_difference": 8.48, "mean_absolute_difference_as_percent_of_the_mean_size": 8.7, "mean_absolute_difference_in_changes_between_members_as_percent_of_their_mean_size": 10.3}, "ωB97M-V in C-PCM against ωB97M-V": {"on_each_member's_sign": {"agree": 6, "disagree": 0}, "on_each_pair's_order": {"agree": 11, "disagree": 0, "too_close_to_tell": 4}, "mean_difference": 1.03, "mean_absolute_difference_as_percent_of_the_mean_size": 1.1, "mean_absolute_difference_in_changes_between_members_as_percent_of_their_mean_size": 6.1}}}]}